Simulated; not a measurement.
{"material": "amorphous SiO₂/largely crystalline HfO₂ with an oxide layer of 75% V and 25% La", "family": "dipole layers between amorphous silica and largely crystalline hafnia", "design": {"dopant": "La", "codopant": "V", "share": 75}, "added_cations_1e14_per_cm2": {"La": 1.81, "V": 5.44}, "method": "Learned potentials made this structure. NEP89 quenched the two films, and PET-MAD relaxed them, and then, with every mass set to 25 u, melted the middle of the stack at 5000 K, held it at 3200 K for 4.5 ps, cooled it to 1400 K in 9 ps and then to 100 K, and relaxed it. r²SCAN at 500 eV (PAW, Γ point, dipole correction) then relaxed it for up to 12 steps, towards 0.12 eV/Å. Atoms tagged 0 stayed where the potentials put them, and those tagged 2 moved as one body. The undoped stacks' and crystalline oxides' values were calculated beforehand in the DFT code, with the same PAW files. A threshold shift is the vacuum step of a blank, which is the same stack with a layer of HfO₂, less this stack's.", "check_against_measurements": "This method missed its check: for six elements, differences between mean shifts were 0.32 V off, where 0.25 was allowed and predicting no change gives 0.44. That supports a large change's direction, and not its size. The other quantities are unchecked. No measured shift was compared for V.", "limits": "There is no silicon channel, gate metal or fixed charge, and the layer was put at the interface by hand. The potentials have no explicit long-range electrostatics. PET-MAD's energies favour large dipoles more than r²SCAN's do, so it probably exaggerates differences between layers. The slab's free faces can set its gap. The melt's height is fixed by an assumed volume for each oxide, which the added thickness mostly repeats.", "note": "This is one small glass. Its step scatters from glass to glass by 0.6 to 1.2 V, depending on the layer, so only the mean of many is a prediction. A state's shares are as the DFT code divides it among the atoms, and another division would give other shares.", "zero_of_the_shifts": "The blank only adds HfO₂ to HfO₂, which should shift nothing, yet its vacuum step lies 0.26 ± 0.05 V from that of the stack with no layer, for an unknown cause. So the zero of these shifts is unsure by about that much, and those from the blank were mostly more negative than the measured ones.", "threshold_shift_of_all_cells_V": {"mean": -0.343, "standard_error": 0.073, "cells": 127, "mean_from_the_stack_with_no_layer": -0.077}, "r2SCAN": {"vacuum_step_hafnia_less_silica_eV": -2.031, "slab_gap_eV": 2.425, "highest_filled_state_shares": {"O": 0.95, "Si": 0.02, "Hf": 0.01, "La": 0.0, "V": 0.01}, "lowest_empty_state_shares": {"O": 0.24, "Si": 0.0, "Hf": 0.03, "La": 0.01, "V": 0.72}, "threshold_shift_V": 0.135, "largest_force_left_eV_per_angstrom": 0.113, "dopants": {"La": {"effective_coordination_number": 6.29, "oxygen_bond_angstrom": 2.466, "share_of_its_oxygens_on_Si": 0.0, "share_of_its_oxygens_on_Hf": 0.85}, "V": {"effective_coordination_number": 3.84, "oxygen_bond_angstrom": 1.72, "share_of_its_oxygens_on_Si": 0.25, "share_of_its_oxygens_on_Hf": 0.58}}, "Si_O_Si_bridges": 41, "oxygens_on_one_Si": 14, "O_O_bonds": 0}, "structure_from_the_learned_potentials": {"cell_angstrom": [10.5, 10.5, 30.0], "elements": "O O O O Si Si O Si Si Si Si O O Si O O O O Si O O O Si O O O Si Si O Si Si Si Si O O O O Si O O O Si O Si O O O O Si O O O O O O Si Si O Si O O O O O Si O O O O Si O O Hf O O O O O O O O O O O O O O Hf O Hf O Hf O O Hf O O O O O Hf Hf O Hf O O O O O Hf O Hf Hf Hf O Hf O Hf O Hf O O O O O O Hf Hf Hf O Hf O O O Hf Hf Hf O O O O Hf Hf O O La O V O O O O V O V O La O O O V V V O O O O O O O", "tags": "11100110101111110100100100100100010101110111101110000011010011101010010111211112112221122211221212112121222222211222121212121112221211212112111211111111111111111111111111", "positions_angstrom": [[1.668, 2.902, 10.281], [4.946, 5.059, 14.312], [1.587, 7.41, 12.781], [1.158, 9.436, 7.342], [10.282, 9.322, 8.148], [6.585, 7.067, 11.819], [2.752, 2.708, 15.04], [3.871, 9.848, 6.656], [5.715, 9.005, 16.962], [7.702, 5.45, 6.607], [4.005, 0.167, 9.561], [5.024, 6.863, 11.262], [1.125, 5.431, 11.119], [0.443, 8.494, 13.293], [3.281, 5.107, 12.41], [7.599, 2.309, 12.672], [6.388, 6.367, 6.408], [0.099, 0.946, 11.14], [8.786, 3.986, 9.0], [4.925, 8.612, 6.486], [10.289, 4.461, 9.195], [4.45, 1.598, 8.977], [5.206, 7.167, 7.169], [8.151, 0.105, 10.748], [5.641, 7.363, 8.734], [8.546, 9.056, 5.568], [4.679, 4.398, 12.9], [4.771, 2.083, 7.464], [7.656, 3.997, 5.873], [1.232, 4.421, 9.873], [1.164, 9.407, 5.73], [3.706, 4.853, 8.064], [9.131, 0.048, 5.971], [4.864, 4.932, 9.249], [3.899, 6.18, 7.129], [8.11, 3.584, 10.423], [9.299, 10.493, 7.601], [7.611, 3.744, 11.971], [0.941, 5.026, 13.721], [2.593, 8.369, 15.658], [9.624, 7.906, 7.687], [9.693, 10.106, 10.978], [8.713, 4.543, 12.924], [7.235, 1.147, 13.737], [5.34, 10.164, 10.369], [0.422, 7.996, 5.322], [2.711, 0.423, 10.522], [6.076, 4.355, 12.033], [5.652, 6.211, 9.871], [3.931, 3.467, 7.232], [6.352, 2.299, 7.332], [4.395, 0.877, 6.421], [0.125, 0.099, 5.264], [2.744, 9.601, 5.471], [9.462, 4.647, 15.745], [1.612, 1.494, 11.08], [9.46, 7.758, 6.052], [9.921, 8.986, 12.126], [7.792, 2.586, 6.678], [8.871, 6.288, 5.832], [6.86, 6.787, 13.355], [1.916, 0.369, 16.246], [7.089, 8.522, 11.462], [8.246, 1.367, 5.689], [6.693, 10.051, 11.302], [8.867, 2.793, 7.89], [8.6, 0.51, 14.351], [2.251, 5.004, 8.763], [7.91, 5.144, 8.213], [1.792, 5.788, 12.546], [3.472, 9.816, 8.244], [10.384, 9.369, 9.715], [6.094, 6.446, 15.117], [0.874, 9.875, 14.019], [1.39, 9.384, 24.733], [2.809, 2.914, 21.016], [6.546, 4.975, 18.64], [7.893, 7.123, 16.098], [5.832, 8.034, 18.242], [6.632, 5.886, 24.736], [3.729, 0.197, 14.223], [2.677, 5.632, 21.115], [1.704, 7.634, 22.916], [9.448, 9.389, 24.683], [9.444, 5.893, 24.69], [5.382, 5.629, 20.772], [1.89, 0.853, 19.224], [5.485, 0.636, 24.304], [4.235, 4.143, 22.723], [8.077, 5.889, 23.214], [5.657, 9.506, 20.719], [5.322, 7.663, 20.077], [4.234, 0.636, 22.718], [6.96, 4.138, 22.92], [8.462, 5.532, 17.507], [6.959, 0.637, 22.92], [0.093, 1.892, 16.941], [4.19, 5.896, 24.681], [8.029, 5.917, 21.176], [8.363, 7.057, 18.789], [5.488, 4.138, 24.307], [7.475, 0.448, 20.401], [6.958, 7.638, 22.922], [7.189, 4.251, 20.453], [1.708, 0.636, 22.916], [9.487, 0.638, 22.73], [9.446, 2.387, 24.684], [6.633, 9.388, 24.736], [1.705, 4.14, 22.91], [2.822, 9.385, 23.2], [4.191, 9.389, 24.673], [0.632, 0.329, 20.587], [10.348, 0.616, 15.28], [0.242, 0.636, 24.311], [9.486, 4.14, 22.731], [5.484, 7.637, 24.308], [3.482, 7.738, 19.532], [0.243, 4.136, 24.311], [10.062, 7.604, 14.372], [0.24, 7.635, 24.314], [10.236, 6.753, 17.05], [1.389, 5.882, 24.734], [5.34, 8.203, 15.609], [1.389, 2.39, 24.727], [8.013, 2.378, 17.528], [3.754, 4.352, 18.956], [9.692, 2.426, 18.615], [2.825, 5.887, 23.202], [8.075, 9.388, 23.212], [4.192, 2.388, 24.672], [1.002, 4.155, 20.679], [6.633, 2.387, 24.731], [0.297, 8.773, 20.104], [6.338, 1.66, 14.971], [8.077, 2.387, 23.21], [9.205, 7.485, 20.459], [2.824, 2.389, 23.198], [9.303, 0.572, 19.482], [7.835, 2.36, 21.058], [9.487, 7.634, 22.73], [6.985, 9.966, 16.808], [1.887, 7.594, 20.63], [6.48, 1.381, 16.948], [4.234, 7.636, 22.72], [2.43, 9.548, 21.176], [2.345, 2.541, 17.389], [8.881, 4.262, 19.167], [3.162, 9.841, 15.748], [10.298, 2.582, 14.292], [7.16, 6.134, 10.564], [0.322, 6.171, 20.529], [6.386, 0.13, 12.777], [4.167, 4.272, 20.562], [6.855, 4.8, 16.236], [9.943, 4.2, 14.192], [8.227, 9.2, 21.104], [4.105, 0.65, 20.161], [9.809, 9.451, 16.394], [0.143, 2.345, 20.75], [4.528, 5.689, 16.789], [9.515, 7.832, 16.005], [3.265, 1.816, 13.769], [5.478, 4.491, 17.317], [5.394, 3.067, 20.538], [0.942, 3.757, 18.743], [4.433, 2.763, 12.938], [1.954, 1.788, 12.646], [6.178, 0.923, 19.022], [4.924, 2.82, 17.185], [4.434, 10.114, 17.087]]}, "structure_after_r2SCAN": {"cell_angstrom": [10.5, 10.5, 30.0], "elements": "O O O O Si Si O Si Si Si Si O O Si O O O O Si O O O Si O O O Si Si O Si Si Si Si O O O O Si O O O Si O Si O O O O Si O O O O O O Si Si O Si O O O O O Si O O O O Si O O Hf O O O O O O O O O O O O O O Hf O Hf O Hf O O Hf O O O O O Hf Hf O Hf O O O O O Hf O Hf Hf Hf O Hf O Hf O Hf O O O O O O Hf Hf Hf O Hf O O O Hf Hf Hf O O O O Hf Hf O O La O V O O O O V O V O La O O O V V V O O O O O O O", "tags": "11100110101111110100100100100100010101110111101110000011010011101010010111211112112221122211221212112121222222211222121212121112221211212112111211111111111111111111111111", "positions_angstrom": [[1.66, 2.886, 10.286], [4.921, 4.969, 14.367], [1.588, 7.364, 12.811], [1.158, 9.436, 7.342], [10.282, 9.322, 8.148], [6.533, 7.049, 11.834], [2.73, 2.678, 15.024], [3.871, 9.848, 6.656], [5.629, 8.968, 17.06], [7.702, 5.45, 6.607], [4.006, 0.164, 9.552], [4.983, 6.859, 11.255], [1.143, 5.398, 11.134], [0.431, 8.442, 13.302], [3.284, 5.076, 12.451], [7.587, 2.288, 12.688], [6.388, 6.367, 6.408], [0.098, 0.919, 11.152], [8.786, 3.986, 9.0], [4.925, 8.612, 6.486], [10.287, 4.454, 9.213], [4.45, 1.598, 8.977], [5.206, 7.167, 7.169], [8.149, 0.065, 10.768], [5.641, 7.363, 8.734], [8.546, 9.056, 5.568], [4.669, 4.344, 12.934], [4.771, 2.083, 7.464], [7.656, 3.997, 5.873], [1.237, 4.408, 9.872], [1.164, 9.407, 5.73], [3.706, 4.853, 8.064], [9.131, 0.048, 5.971], [4.858, 4.929, 9.251], [3.899, 6.18, 7.129], [8.098, 3.578, 10.422], [9.299, 10.493, 7.601], [7.597, 3.715, 11.97], [0.928, 4.972, 13.733], [2.528, 8.328, 15.735], [9.624, 7.906, 7.687], [9.695, 10.075, 10.983], [8.709, 4.514, 12.919], [7.204, 1.114, 13.737], [5.338, 10.148, 10.357], [0.422, 7.996, 5.322], [2.709, 0.418, 10.51], [6.067, 4.33, 12.066], [5.63, 6.216, 9.871], [3.931, 3.467, 7.232], [6.352, 2.299, 7.332], [4.395, 0.877, 6.421], [0.125, 0.099, 5.264], [2.744, 9.601, 5.471], [9.406, 4.576, 15.73], [1.608, 1.473, 11.076], [9.46, 7.758, 6.052], [9.928, 8.95, 12.128], [7.792, 2.586, 6.678], [8.871, 6.288, 5.832], [6.774, 6.752, 13.375], [1.842, 0.345, 16.274], [7.057, 8.501, 11.508], [8.246, 1.367, 5.689], [6.679, 10.027, 11.303], [8.867, 2.793, 7.89], [8.564, 0.454, 14.342], [2.251, 5.004, 8.763], [7.91, 5.144, 8.213], [1.791, 5.746, 12.565], [3.472, 9.816, 8.244], [10.383, 9.354, 9.717], [6.029, 6.418, 15.139], [0.858, 9.81, 14.051], [1.182, 9.364, 24.721], [2.624, 2.903, 21.003], [6.405, 4.926, 18.652], [7.846, 7.073, 16.073], [5.74, 8.028, 18.367], [6.424, 5.866, 24.724], [3.706, 0.146, 14.281], [2.495, 5.598, 21.098], [1.496, 7.614, 22.904], [9.24, 9.369, 24.671], [9.236, 5.873, 24.679], [5.203, 5.595, 20.774], [1.702, 0.864, 19.226], [5.277, 0.616, 24.292], [4.027, 4.123, 22.711], [7.869, 5.869, 23.202], [5.459, 9.54, 20.771], [5.158, 7.67, 20.187], [4.027, 0.616, 22.706], [6.752, 4.118, 22.908], [8.395, 5.452, 17.497], [6.751, 0.617, 22.908], [-0.04, 1.838, 16.938], [3.982, 5.876, 24.669], [7.813, 5.919, 21.158], [8.273, 6.983, 18.74], [5.281, 4.118, 24.296], [7.299, 0.422, 20.402], [6.751, 7.618, 22.91], [7.014, 4.217, 20.459], [1.5, 0.616, 22.904], [9.279, 0.618, 22.718], [9.238, 2.367, 24.673], [6.425, 9.368, 24.724], [1.497, 4.12, 22.898], [2.614, 9.365, 23.188], [3.984, 9.369, 24.661], [0.459, 0.296, 20.581], [10.294, 0.552, 15.286], [0.034, 0.616, 24.299], [9.278, 4.12, 22.719], [5.276, 7.617, 24.296], [3.343, 7.716, 19.575], [0.035, 4.117, 24.3], [10.033, 7.544, 14.366], [0.032, 7.615, 24.302], [10.179, 6.663, 17.051], [1.181, 5.862, 24.722], [5.276, 8.155, 15.71], [1.181, 2.37, 24.715], [7.872, 2.366, 17.548], [3.617, 4.304, 18.931], [9.562, 2.374, 18.622], [2.617, 5.868, 23.191], [7.867, 9.368, 23.2], [3.984, 2.368, 24.66], [0.807, 4.127, 20.678], [6.425, 2.367, 24.72], [0.113, 8.741, 20.09], [6.311, 1.613, 14.981], [7.869, 2.367, 23.198], [9.026, 7.452, 20.432], [2.616, 2.369, 23.186], [9.135, 0.538, 19.497], [7.652, 2.327, 21.061], [9.279, 7.614, 22.718], [6.893, 9.942, 16.894], [1.707, 7.573, 20.607], [6.356, 1.359, 16.96], [4.026, 7.616, 22.708], [2.23, 9.526, 21.167], [2.205, 2.586, 17.357], [8.738, 4.204, 19.203], [3.092, 9.805, 15.8], [10.281, 2.529, 14.278], [7.124, 6.122, 10.586], [0.139, 6.147, 20.552], [6.349, 0.12, 12.769], [3.99, 4.254, 20.553], [6.776, 4.776, 16.256], [9.922, 4.147, 14.182], [8.02, 9.148, 21.082], [3.925, 0.675, 20.145], [9.761, 9.373, 16.394], [-0.031, 2.313, 20.758], [4.44, 5.695, 16.813], [9.474, 7.754, 15.997], [3.265, 1.756, 13.781], [5.368, 4.469, 17.317], [5.211, 3.037, 20.565], [0.77, 3.738, 18.741], [4.435, 2.706, 12.948], [1.967, 1.726, 12.648], [6.012, 0.927, 19.035], [4.79, 2.798, 17.16], [4.34, 10.071, 17.154]]}, "run_times": ["melt and quench of 2 cells with the learned potential PET-MAD, 64 runs (170 atoms): 3,049 to 9,246 s each on 4 vCPUs (AMD EPYC).", "r²SCAN relaxation, 128 runs (170 atoms): 120 to 1,245 s each on 16 vCPUs (AMD EPYC, Intel Xeon).", "HSE06 single point, 4 runs (170 atoms): 857 to 1,393 s each on 16 vCPUs (AMD EPYC, Intel Xeon)."]}